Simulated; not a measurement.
{"formula": "Re", "space_group": "P6_3/mmc", "property": "phonon-limited electrical resistivity", "method": {"name": "Harmonic phonons and their coupling to the electrons by linear response in r²SCAN, without spin–orbit coupling, and then the Boltzmann equation, whose result our own script scales to the converged plasma energy", "program": "dft", "known_error": "In our tests it gave 0.8 to 1.4 times the measured resistivities of 15 elements, and over twice that of Cd."}, "notes": ["The mesh of phonons stands for a supercell 13 Å wide. The electrons' smearing of 0.4 eV, with which the phonons were calculated, can hide a weak charge-density wave.", "The resistivity that is given without an axis is the inverse of the conductivity's mean over directions, the mean free path is a mean too, and the plasma energy a root mean square.", "Spin–orbit coupling is left out, which may matter with Re.", "In our tests on 20 superconductors, λ in r²SCAN was typically 1.5 times the value inferred from experiment."], "caution": "The crystal's structure or ground state is in some doubt; see the notes after the results.", "structure": {"cell": {"a": 2.758, "c": 4.462}, "sites": [["Re", "2c", "1/3", "2/3", 0.25]], "relaxed_in": "r²SCAN", "starting_structure": "a measured one from the Crystallography Open Database"}, "values": {"resistivity_300K_microohm_cm": 15, "resistivity_by_axis_300K_microohm_cm": {"a": 17, "c": 12}, "resistivity_rise_300K_percent_per_K": 0.35, "resistivity_77K_microohm_cm": 2.6, "resistivity_of_8nm_wire_along_best_of_three_axes_300K_microohm_cm": 18, "current_weighted_mean_free_path_300K_nm": 4.8, "drude_lifetime_300K_fs": 5.5, "electronic_thermal_conductivity_by_wiedemann_franz_300K_W_per_m_K": 49, "plasma_energy_eV": 7.7, "root_mean_square_fermi_speed_1e6_m_per_s": 0.69, "states_of_both_spins_at_fermi_level_per_eV_per_atom": 0.7, "electron_phonon_coupling_lambda": 0.83, "transport_electron_phonon_coupling": 0.8, "phonon_energy_below_which_half_of_the_transport_coupling_lies_meV": 15}, "measured": ["The measured resistivity is 19.3 μΩ cm, at 293 K (quoted by Wikipedia).", "A measured resistivity includes scattering by defects, and in a magnet by spins.", "Measured: electron–phonon coupling constant 0.46 (by McMillan's formula, McMillan formula from Tc and Debye temperature).", "Measured: electron–phonon coupling constant 0.46 (by McMillan's formula).", "Measured: resistivity 18.9 μΩ cm (hexagonal, 273 K).", "Measured: resistivity 17.5 μΩ cm (single crystal, in the basal plane, 275 K).", "Measured: resistivity 17.63 μΩ cm (hcp, single crystal, along c, 300 K).", "Measured: resistivity 19.3 μΩ cm (hcp, 293 K).", "Measured: resistivity 21.02 μΩ cm (hcp, single crystal, in the basal plane, 300 K).", "Measured: resistivity 19 μΩ cm (hcp, 293 K)."], "ground_state": {"method": "r²SCAN", "program": "dft", "energy_above_hull_meV_per_atom": 0, "magnetic_order": "none"}, "notes_on_the_results": {"notes": ["In μΩ cm, the resistivity is 1207 times the transport coupling, λ_tr, over the square of the plasma energy in eV, times 0.97 for how fully 300 K excites the phonons, and times 0.95 for the rest: the current favours the states that scatter least, and the bands change within kT of the Fermi level. The rise with temperature and the value at 77 K are by Ziman's formula, which at 77 K lay 10 to 80% above the full Boltzmann equation in our tests.", "The wire is a square one along c, the best of three directions at right angles, whose walls scatter every electron diffusely.", "The mean free path isn't scaled to the converged plasma energy, and its convergence with the mesh for the Fermi surface wasn't checked. With an eighth of the points on the mesh for the Fermi surface, the resistivity comes out 2% higher, and changes by up to 2% along single directions, and the wire's differs by under 1%. The full mesh's density of states is within 3% of the converged one. The phonons' own mesh wasn't refined. The phonons were calculated directly at none of the wavevectors that would double the primitive cell, so an instability there could be missed.", "The remaining notes are on the crystal's structure and ground state.", "Learned potentials relaxed some other structures of this formula and put them higher, and DFT didn't calculate them, so one may still be lower."]}, "run_times": {"this_property": ["r²SCAN single point (2 atoms, 320 k-points): 1 s on 4 vCPUs (Intel Xeon).", "r²SCAN relaxation, 2 runs (2 atoms, 4 steps): 10 s (8,640 k-points) and 14 s (3,564 k-points) on 4 vCPUs (AMD EPYC).", "r²SCAN DFPT electron–phonon coupling with its ground state, Boltzmann resistivity and Eliashberg equations (2 atoms, 2,025 k-points, 75-point q-mesh, 38,400-point fine k- and q-mesh): 21 min on 16 vCPUs (AMD EPYC).", "Together these used 5.7 vCPU-hours."]}}